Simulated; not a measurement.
{"formula": "MgZn2BeO4", "space_group": "I-42m", "property": "Seebeck coefficient against doping and temperature", "of": {"carriers": "electrons"}, "method": {"name": "Boltzmann equation at a constant relaxation time, on r²SCAN's bands with spin–orbit coupling", "program": "The DFT code and BoltzTraP2 26.3.1", "known_error": "In our only tests with gaps over 1 eV in r²SCAN, on three oxides and TiCoSb, whose gaps reach 2.2 eV, it fell short of all 14 measured coefficients, typically by a third."}, "notes": ["BoltzTraP2 interpolated the bands from 130 k-points that symmetry leaves distinct, and misses further points near the edges by about 1 meV.", "Each mass is that of one parabolic band with as many electrons and the same conductivity or Seebeck coefficient.", "The values without an axis are for grains of all orientations side by side.", "While one sign of carrier conducts, the coefficient depends on how the relaxation time changes with energy, and not on its length. The second set of values has scattering in proportion to the density of states, which in doped crystals missed measurements by more, nearly always falling short, and sometimes had the wrong sign.", "The highest power factor is sought among the dopings of 10¹⁷ to 10²¹ per cm³ that give the coefficient the carriers' own sign, and leave the Fermi level within 0.5 eV of the gap.", "Doping only moves the Fermi level in the static crystal's bands, which is crude at 10²¹ per cm³. Phonon drag and polarons are left out, and whether the crystal can be so doped or so heated isn't calculated.", "The remaining notes are on the crystal's structure and ground state.", "The gap in r²SCAN is typically 20 to 30% too narrow, by our tests."], "caution": "Some of these results are doubtful; see the notes after them.", "structure": {"cell": {"a": 4.387, "c": 8.591}, "sites": [["Mg", "2a", 0, 0, 0], ["Zn", "4d", 0, 0.5, 0.25], ["Be", "2b", 0, 0, 0.5], ["O", "8i", 0.2212, 0.2212, 0.3888]], "relaxed_in": "r²SCAN", "starting_structure": "a calculated one from the Alexandria database"}, "values": {"net_doping_per_cm3": [1e+18, 1e+19, 1e+20, 1e+21], "seebeck_coefficient_microvolt_per_K": {"300 K": [-349, -165, -47, null], "600 K": [-440, -247, -90, null], "900 K": [-494, -298, -126, null]}, "seebeck_coefficient_with_scattering_by_density_of_states_microvolt_per_K": {"300 K": [-300, -125, -27, null], "600 K": [-389, -199, -56, null], "900 K": [-442, -248, -84, null]}, "seebeck_coefficient_by_axis_microvolt_per_K": {"a": {"300 K": [-349, -165, -46, null], "600 K": [-439, -246, -89, null], "900 K": [-494, -298, -126, null]}, "c": {"300 K": [-350, -165, -47, null], "600 K": [-440, -247, -90, null], "900 K": [-495, -299, -127, null]}}, "conductivity_over_relaxation_time_1e18_per_ohm_m_s": {"300 K": [0.085, 0.84, 7.7, null], "600 K": [0.081, 0.81, 7.5, null], "900 K": [0.079, 0.78, 7.4, null]}, "conductivity_over_relaxation_time_by_axis_1e18_per_ohm_m_s": {"a": {"300 K": [0.085, 0.84, 7.6, null], "600 K": [0.082, 0.81, 7.5, null], "900 K": [0.079, 0.78, 7.3, null]}, "c": {"300 K": [0.084, 0.83, 7.7, null], "600 K": [0.081, 0.81, 7.6, null], "900 K": [0.079, 0.78, 7.4, null]}}, "fermi_level_above_the_conduction_band_bottom_eV": {"300 K": [-0.04, 0.04, 0.23, null], "600 K": [-0.13, 0.0, 0.21, null], "900 K": [-0.25, -0.06, 0.2, null]}, "conductivity_mass_in_electron_masses": {"300 K": [0.33, 0.34, 0.37, null], "600 K": [0.35, 0.35, 0.37, null], "900 K": [0.36, 0.36, 0.38, null]}, "seebeck_mass_in_electron_masses": {"300 K": [0.32, 0.33, 0.34, null], "600 K": [0.33, 0.33, 0.34, null], "900 K": [0.33, 0.34, 0.34, null]}, "highest_power_factor_over_relaxation_time_1e10_W_per_m_K2_s": {"300 K": 2.3, "600 K": 6.5, "900 K": 12}, "doping_at_that_power_factor_per_cm3": {"300 K": 2e+19, "600 K": 5e+19, "900 K": 9e+19}, "seebeck_coefficient_at_that_power_factor_microvolt_per_K": {"300 K": -134, "600 K": -134, "900 K": -133}, "gap_of_these_bands_eV": 2.77}, "ground_state": {"method": "r²SCAN", "program": "dft", "energy_above_hull_meV_per_atom": 76, "magnetic_order": "none"}, "notes_on_the_results": {"notes": ["The bands have a gap of 2.77 eV, against a gap of 2.77 eV without spin–orbit coupling.", "Within 0.3 eV of their bottom, the conduction bands have minima at Γ (one valley).", "A null Seebeck coefficient at one doping is where the Fermi level would lie over 0.5 eV beyond the gap, which wasn't calculated."]}, "run_times": {"this_property": ["r²SCAN+SOC single point with band energies, 2 runs (8 atoms, 128 k-points): 8 s (bands at 50 k-points) and 10 s (bands at 81 k-points) on 16 vCPUs (AMD EPYC).", "r²SCAN+SOC single point with band energies (8 atoms, 128 k-points, bands at 19 k-points): 7 s on 4 vCPUs (AMD EPYC).", "BoltzTraP2, band interpolation and Boltzmann transport (8 atoms, 12 bands, 130 irreducible k-points): 8 s on 4 vCPUs (AMD EPYC).", "BoltzTraP2, band interpolation and search for valleys (8 atoms, 12 bands, 130 irreducible k-points): 5 s on 4 vCPUs (AMD EPYC).", "Together these used 6.1 vCPU-minutes."]}}